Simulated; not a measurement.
{"material": "amorphous Hf₈₅Al₁₅ oxynitride with 22% N", "nominal_atomic_percent": {"Al": 5.49, "Hf": 31.09, "N": 13.95, "O": 49.47}, "how_its_cells_were_made": "The learned potential PET-MAD-S 1.6 cooled 6 melts of about 99 atoms (starting temperature 4200 to 4500 K) at 92 to 300 K/ps, with its pressure corrected to DFT's, to 45% of their starting temperature, and then to 300 K in a few ps. VASP, in r²SCAN+rVV10 without spin, then relaxed each glass's atoms and volume at 0 K. Springs kept the hot anions from pairing. So fast a quench leaves more disorder than a real glass has, and the composition may really crystallise or unmix.", "cell": "Number 5 of 6. One cell's values scatter about the glass's.", "atoms_in_the_cell": {"Al": 6, "Hf": 31, "N": 14, "O": 50}, "structure": {"method": "A learned potential's quench, last relaxed in r²SCAN+rVV10 by our DFT code.", "cubic_cell_side_angstrom": 10.793, "positions_angstrom": {"Al": [[4.33, 4.5, 9.43], [10.31, 8.83, 4.49], [0.29, 7.28, 6.98], [9.19, 3.16, 1.91], [9.68, 5.96, 9.66], [7.03, 8.56, 2.67]], "Hf": [[2.02, 1.97, 9.15], [7.05, 4.13, 8.09], [4.1, 6.66, 1.97], [0.48, 2.12, 6.32], [3.68, 10.46, 1.31], [2.92, 5.07, 6.81], [2.65, 10.04, 7.66], [7.79, 0.95, 7.16], [5.24, 10.01, 4.88], [9.4, 6.46, 2.27], [1.12, 5.14, 3.8], [2.78, 7.62, 5.16], [4.31, 2.4, 6.64], [10.71, 9.22, 9.32], [8.08, 8.1, 7.33], [2.55, 7.57, 9.94], [1.46, 4.46, 0.6], [1.39, 8.2, 2.03], [1.11, 1.68, 2.13], [7.04, 6.5, 10.64], [9.83, 10.15, 1.81], [5.14, 7.23, 7.97], [6.14, 6.64, 5.05], [8.46, 0.96, 4.08], [5.09, 1.28, 9.72], [7.16, 9.73, 10.28], [9.03, 4.01, 5.18], [9.71, 1.63, 9.85], [2.24, 10.75, 4.58], [6.6, 4.53, 2.82], [3.75, 2.8, 3.49]], "N": [[1.49, 0.37, 6.41], [1.37, 8.39, 8.0], [3.6, 9.48, 5.91], [4.31, 6.6, 6.13], [2.56, 6.84, 3.32], [6.98, 8.05, 9.1], [3.79, 1.08, 8.1], [1.43, 6.25, 5.91], [9.17, 10.38, 10.58], [10.11, 8.33, 2.71], [1.2, 10.4, 2.04], [3.38, 8.4, 1.01], [0.8, 8.26, 0.01], [9.19, 1.88, 5.82]], "O": [[5.79, 5.66, 1.2], [3.14, 1.57, 2.03], [0.1, 3.64, 2.2], [0.37, 5.16, 9.95], [2.28, 3.12, 7.32], [0.83, 2.33, 0.11], [9.91, 5.55, 4.01], [1.0, 0.07, 9.21], [3.23, 6.01, 8.63], [0.61, 6.07, 1.88], [7.17, 4.89, 4.76], [3.91, 10.19, 3.32], [9.78, 7.96, 5.92], [8.69, 4.42, 7.01], [6.43, 8.55, 6.18], [7.82, 10.14, 2.72], [3.97, 8.66, 8.87], [1.61, 1.84, 4.11], [6.86, 6.25, 7.04], [3.23, 0.75, 10.47], [3.52, 3.87, 5.22], [6.77, 8.29, 0.96], [5.58, 10.73, 0.48], [4.72, 4.21, 7.63], [9.79, 1.33, 2.34], [5.09, 5.71, 3.57], [8.23, 2.94, 3.44], [6.51, 0.18, 8.81], [4.23, 1.26, 4.94], [5.59, 8.36, 3.7], [6.95, 0.31, 5.3], [2.99, 5.9, 0.44], [7.68, 7.05, 3.31], [5.57, 5.8, 9.38], [9.05, 6.91, 0.25], [8.26, 2.25, 8.6], [0.13, 2.31, 8.31], [8.31, 4.78, 1.72], [5.53, 2.93, 2.74], [1.29, 8.92, 4.46], [6.32, 2.41, 6.94], [0.34, 3.81, 5.23], [9.95, 10.49, 4.29], [8.12, 5.12, 9.52], [5.62, 3.19, 9.74], [8.79, 2.65, 0.33], [9.8, 7.14, 8.32], [2.91, 3.6, 10.05], [8.79, 9.96, 7.74], [2.5, 4.13, 2.55]]}}, "density": {"method": "The volume that VASP's r²SCAN+rVV10 gave after the learned potential's quench.", "known_error": "It was 4% from the measured density (root mean square) in 45 oxide glasses and dense films.", "g_per_cm3": 8.84}, "thermal_conductivity": {"method": "Calculated by the harmonic theory of Allen and Feldman, in r²SCAN+rVV10 without spin, by our plane-wave PAW DFT code. That relaxed the cell's atoms again at its volume, to 0.003 eV/Å, and found its force constants by perturbation theory, at 500 eV and Γ. They were interpolated to 4×4×4 wavevectors, with the long-ranged forces of the Born charges. A mode's diffusivity sums its couplings to the others by the heat flux, and we gave that sum's delta function a Gaussian's standard deviation of 1.2 meV, which is four spacings of the lower half of the modes. The modes have Bose–Einstein statistics, and the structure is frozen at every temperature. Anharmonicity, the long free paths of sound waves, any electrons' heat and a film's interfaces are left out.", "known_error": "It usually reads low, and it failed its check on films. For about 55 bulk oxide glasses at room temperature, it gave a median 0.8 of the measured value, and 0.65 to 1.1 for eight in ten. About a quarter of those were measured as diffusivities, which we multiplied by our own heat capacities. For 19 oxide and nitride films the median was 0.8 too, but that range was 0.5 to 1.6, and it predicted the changes between one laboratory's films no better than assuming none. In–Zn and In–Ga–Zn oxides read 0.45 to 0.75, and no oxide of Hf or Zr could be checked. Other temperatures are nearly unchecked, and the cold values can be much lower still, as Si₃N₄'s was at 100 K.", "at_300_k_w_per_m_k": 0.787, "along_x_y_and_z_at_300_k_w_per_m_k": [0.746, 0.816, 0.799], "by_temperature_w_per_m_k": {"100 K": 0.381, "150 K": 0.523, "200 K": 0.637, "250 K": 0.723, "300 K": 0.787, "400 K": 0.869, "500 K": 0.916, "600 K": 0.944}}, "dielectric_response": {"method": "Perturbation theory in r²SCAN+rVV10 by our DFT code, on a shifted 2×2×2 mesh, with the ions' part from the harmonic modes at Γ. One soft mode can dominate that part in a cell.", "known_error": "These weren't themselves checked against measurements. In 356 oxide cells both constants were a median 2% above those of a method in VASP, whose static constant erred by about 25% against measured oxides. That one was 1.6 to 1.8 times too high for five of nine films with much La or Zr, and only 0.4 to 0.6 of the four highest measured constants, those of Nb₂O₅, SrTa₂O₆, LaLuO₃ and a bismuth borate.", "electronic_dielectric_constant": 4.74, "static_dielectric_constant": 22.3, "mean_born_charges_e": {"Al": 3.01, "Hf": 4.8, "N": -3.05, "O": -2.48}}, "notes_on_the_results": {"remarks": ["1 of the 6 melts showed Bragg peaks at first, and ended amorphous only when cooled again, faster."]}, "run_times": ["r²SCAN+rVV10 relaxation, perturbation theory with a field and Allen–Feldman sums in our DFT code (101 atoms): 871 s on 16 vCPUs (AMD EPYC)."]}